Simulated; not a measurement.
{"formula": "LiSH·H2O", "space_group": "C2/m", "property": "relaxed structure and formation energy", "method": {"name": "r²SCAN+rVV10", "program": "dft", "known_error": "On molecular and organic crystals with hydrogen in our tests, none with a Hubbard U, it put 14 formation energies 0.1 eV per atom below their measured enthalpies, and made volumes 5% too small, on average. Its competing phases and elements may have used any of our builds. Put on one zero, their energies agreed within 0.13 meV per atom in nine of ten, but about one magnetic run in fifty ended in another state."}, "notes": ["A learned potential took the relaxation's first steps, and DFT finished it. No distortion of lower symmetry was looked for, except any that an order of spins or orbitals brings, so the crystal may be unstable against one.", "The hull is built from a list of measured and predicted phases of these elements, in the same method. Most of those were relaxed by a learned potential and then loosely by DFT, which in a few left the potential's cell as it was.", "The formation energy leaves out zero-point energy, which matters with so much hydrogen.", "A label such as H1 counts that element's sites, in the structure's order.", "The gap in r²SCAN+rVV10 is typically 20 to 30% too narrow, by our tests."], "structure": {"cell": {"a": 8.798, "b": 9.011, "c": 3.584, "beta": 105.17}, "sites": [["Li", "4g", 0, 0.1658, 0], ["O", "4h", 0, 0.2701, 0.5], ["H", "4i", 0.2757, 0, 0.8305], ["H", "8j", 0.0912, 0.3382, 0.584], ["S", "4i", 0.2306, 0, 0.1617]], "relaxed_in": "r²SCAN+rVV10", "before_relaxation": {"source": "a calculated one, made by putting other elements into a structure from the Materials Project or the Crystallography Open Database and relaxing it with the learned potential PET-OMat", "space_group": "C2/m", "cell": {"a": 8.961, "b": 9.289, "c": 3.591, "beta": 107.91}, "sites": [["Li", "4g", 0, 0.1636, 0], ["O", "4h", 0, 0.2715, 0.5], ["H", "4i", 0.2687, 0, 0.8555], ["H", "8j", 0.0925, 0.3387, 0.5852], ["S", "4i", 0.2285, 0, 0.1897]]}}, "values": {"formation_energy_eV_per_atom": -0.985, "energy_above_hull_meV_per_atom": 0, "cohesive_energy_eV_per_atom": 3.41, "band_gap_eV": 4.7, "gap_is_direct": false, "least_direct_gap_eV": 4.74, "density_g_per_cm3": 1.41, "volume_Å3_per_atom": 11.43, "magnetic_order": "none", "dimensions_of_bonding": 1, "is_polar": false, "nearest_neighbours_Å": {"O–H": 0.99, "H–S": 1.35, "Li–O": 2.02}, "neighbours": {"Li": "2 O at 2.02 Å (125° apart) and 2 S at 2.46 Å [LiO₂S₂ tetrahedron, angles 105 to 125°]", "O": "2 H at 0.99 Å (104° apart) and 2 Li at 2.02 Å (Li–O–Li 125°)", "H1": "1 S at 1.35 Å, facing 1 S at 2.32 Å (S–H···S 154°)", "H2": "1 O at 0.99 Å, facing 1 S at 2.16 Å (O–H···S 170°)", "S": "1 H at 1.35 Å and 2 Li at 2.46 Å (Li–S–Li 75°)"}, "shortest_distances_of_other_pairs_Å": {"Li–Li": 2.99}, "lowest_mixture_of_other_formulas": [{"formula": "Li2S·5H2O", "space_group": "Cmcm", "share_of_atoms": 0.6, "formation_energy_eV_per_atom": -1.161, "structure_is_by_analogy": true}, {"formula": "LiSH", "space_group": "P4_2/mbc", "share_of_atoms": 0.3, "formation_energy_eV_per_atom": -0.87, "structure_is_from": "the Materials Project"}, {"formula": "H2S", "space_group": "Pbcm", "share_of_atoms": 0.1, "formation_energy_eV_per_atom": -0.175, "structure_is_from": "the Materials Project"}], "energy_above_that_mixture_meV_per_atom": -10}, "notes_on_the_results": {"notes": ["Through its 2 O and 2 S, Li shares an edge with 1 Li, and corners with 2 Li (Li–O–Li 125°).", "The strongest bonds, judged by their lengths, form chains, and the shortest contact between those is H–S at 2.16 Å. Between atoms other than H it is O–S at 3.14 Å.", "The formation energy is relative to bcc Li, O₂ molecules, H₂ molecules and orthorhombic S₈.", "Another structure of this formula, one from our own calculations in space group Cmc2_1, lies 2 meV per atom above the crystal, which counts as a tie, and its volume is about 3% larger.", "No moments survive from a start with parallel spins.", "The band gap is indirect, from the zone-boundary point k = (0, 0, 0.5) to Γ. The least direct gap lies at Γ. Here k is in the reciprocal axes of the conventional cell."]}, "run_times": {"relaxation_and_ground_state": ["r²SCAN+rVV10 single point (12 atoms, 81 k-points, spin-polarised): 9 s on 4 vCPUs (Intel Xeon).", "r²SCAN+rVV10 relaxation, 2 runs (12 atoms): 6 s (81 k-points, 9 steps) and 10 s (288 k-points, 2 steps) on 16 vCPUs.", "r²SCAN+rVV10 single point with band energies (12 atoms, 81 k-points, bands at 156 k-points): 7 s on 16 vCPUs (Intel Xeon).", "r²SCAN+rVV10 single point with band energies, 2 runs (12 atoms, 81 k-points): 6 s (bands at 10 k-points) and 12 s (bands at 20 k-points) on 4 vCPUs (Intel Xeon).", "Together these used 7.9 vCPU-minutes."]}}